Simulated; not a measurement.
{"material": "amorphous LaAlO₃", "defect": "B in place of Al", "method": "These results are calculated by density functional theory, in the hybrid HSE06 unless a key names another functional. The film is modelled by 6 periodic cells, with no surface, which were chosen from 8 for a low energy and a wide gap. First the learned potential PET-MAD-S 1.6 quenched them from the melt at about 60 K/ps, with springs to keep hot anions from pairing. r²SCAN then aged each by keeping whichever of over 100 local disturbances lowered it, and r²SCAN+rVV10 relaxed it to zero stress. Plain r²SCAN then relaxed its atoms once more. Each site is a random Al atom of a cell. The film only relaxes about the defect, and isn't melted or annealed with it, so an impurity that was there during growth may be bonded otherwise. Our plane-wave PAW DFT code relaxed each charge at fixed volume and spin, first in r²SCAN (500 eV) from distorted starts and from the neighbouring charges' structures, and then in HSE06 (450 eV) from the best of those, at the k-point (¼, ¼, ¼), with Γ too for the band edges. Spin–orbit coupling and zero-point motion are left out. Charged cells have Kumagai and Oba's correction, and vertical levels that of Gake et al., both in our own code, with the film's dielectric constants from perturbation theory in r²SCAN, at Γ in one to three of its cells.", "known_error": "In our tests, mostly on vacancies, H and main-group guests in oxides and nitrides, a site's thermodynamic level in HSE06 moved by 0.05 eV in VASP at the same structures (root mean square), by 0.2 in a cell four times as large, and by 0.2 with 60% more starts, which moved a mean of six sites by 0.1. Most hardly moved, and a few by 1 eV or more. Those starts moved HSE06's vertical levels by 0.4 eV, and formation energies in both HSE06 and r²SCAN by 0.2, apart from two sites in Si₃N₄. Where we compared them, HSE06's gaps of such cells lay from about 1.5 eV under measured ones (SiO₂ and AlN) to about 1 over (Nb₂O₅), so whether a level near an edge is in a real film's gap isn't settled.", "check_against_measurements": "In HSE06, eleven vertical levels in amorphous oxides were 0.9 eV from measured absorption, photoemission and detrapping energies (root mean square), which misses our bar of 0.6, though an absorption also has the attraction that these leave out. The error in a change was 1.2 eV, against 2.1 for predicting none. HSE06's thermodynamic levels in two silicate glasses failed against redox potentials in melts: under 80% of pairs were in order, and changes were worse than predicting none. A melt compensates each charge and these cells don't, and the errors follow the defect's charge, by about 1 eV for each unit.", "definitions": "A level is the Fermi level at which two relaxed charges are equal in energy, whatever barrier lies between them. A vertical level keeps the atoms of its first charge, and has no attraction between electron and hole. Each method's edges are its own highest filled and lowest empty levels of the same cell with nothing added. They can be tail states, and they and the film's own traps can lie on the miscoordinated atoms that a fast quench leaves. U is the level at which a charge gains an electron less that at which it loses one. It is given only at sites where every carrier is on or beside the defect, and the spin on the B changes in both steps with no bond between anions made or broken, so its mean needn't be the difference of the mean levels. A carrier counts as spread if under about half of it lies in a sphere of 15 atoms' volume. So small a cell can't hold a shallow, hydrogen-like state. A state with no unpaired electron is spin-restricted. Each method has its own state of each charge, which is the lowest that it found, except that one with a spread carrier has to be 0.7 eV lower to count, and one with a carrier trapped elsewhere 0.5 eV. Charges that weren't tried can be lower, as the film itself can trap further carriers. A bond is any contact within 0.45 Å of the covalent radii's sum that no third atom bridges at over 80°. Formation energies have the Fermi level at the method's own valence edge, and exchange atoms with α-rhombohedral B and fcc Al. They leave out what the glass itself gained, where undoing the defect shows a gain. If the B held all the change, its formal valence would be the charge plus 3. An atom's spin or share is that in its Voronoi cell.", "charges_tried": ["+1", "0", "−1"], "site": "4 of 6", "place_angstrom": [11.14, 1.96, 3.05], "bonds_of_the_Al_that_was_there_in_r2scan": "O at 1.73, O at 1.74, O at 1.77, O at 1.81 Å", "the_host_cells_atoms_by_number_of_bonds_in_r2scan": {"Al": {"4": 18, "5": 3}, "La": {"5": 1, "6": 6, "7": 10, "8": 4}, "O": {"3": 24, "4": 37, "5": 2}}, "structure_before_relaxing_made_from_the_r2scan_host": {"lattice_angstrom": [[11.902, 0.351, 0.035], [0.346, 11.219, -0.423], [0.026, -0.409, 11.36]], "positions_angstrom": {"Al1": [9.3, 8.89, 8.03], "Al2": [11.75, 7.16, 7.25], "Al3": [11.86, 4.49, 6.2], "Al4": [4.35, 1.67, 6.8], "Al5": [8.43, 8.56, 0.82], "Al6": [2.98, 4.96, 9.39], "Al7": [7.0, 9.37, 9.69], "Al8": [3.85, 4.18, 2.3], "Al9": [6.9, 2.57, 5.66], "Al10": [3.5, 7.81, 3.26], "Al11": [11.81, 8.93, 9.89], "Al12": [4.44, 10.61, 8.64], "Al13": [4.52, 2.49, 10.44], "Al14": [7.47, 3.2, 0.11], "Al15": [6.92, 3.77, 2.6], "Al16": [9.24, 3.97, 4.76], "Al17": [2.06, 10.48, 10.51], "Al18": [3.44, 1.39, 0.8], "Al19": [4.9, 1.44, 3.65], "Al20": [9.99, 2.93, 9.36], "La21": [5.13, 9.78, 1.43], "La22": [1.77, 1.89, 4.65], "La23": [2.36, 7.33, 0.39], "La24": [8.06, 5.72, 7.54], "La25": [3.8, 4.68, 5.91], "La26": [9.76, 8.42, 4.97], "La27": [6.03, 10.13, 5.41], "La28": [9.62, 0.05, 11.1], "La29": [11.67, 9.86, 2.2], "La30": [1.97, 9.15, 6.77], "La31": [8.18, 0.57, 3.15], "La32": [9.5, 5.98, 2.02], "La33": [11.05, 5.88, 10.09], "La34": [6.25, 5.96, 11.46], "La35": [5.01, 7.25, 8.21], "La36": [10.38, 0.74, 6.16], "La37": [7.34, 1.38, 8.5], "La38": [1.22, 1.65, 8.37], "La39": [0.93, 6.02, 3.69], "La40": [6.2, 6.78, 4.0], "La41": [1.05, 3.59, 0.58], "O42": [6.67, 6.02, 9.24], "O43": [5.27, 9.36, 9.53], "O44": [6.36, 11.12, 3.05], "O45": [8.87, 2.27, 10.58], "O46": [7.46, 8.31, 5.11], "O47": [4.96, 0.54, 7.99], "O48": [7.23, 2.28, 1.58], "O49": [0.37, 2.91, 2.79], "O50": [3.19, 5.73, 7.82], "O51": [6.2, 2.88, 10.28], "O52": [7.64, 4.69, 0.99], "O53": [12.26, 10.57, 10.26], "O54": [4.11, 6.01, 10.33], "O55": [9.74, 10.0, 6.77], "O56": [2.66, 10.66, 8.82], "O57": [8.08, 4.72, 3.63], "O58": [3.86, 3.14, 0.79], "O59": [9.28, 10.05, 1.13], "O60": [11.23, 5.34, 0.81], "O61": [9.39, 4.5, 8.97], "O62": [1.52, 5.15, 10.35], "O63": [2.8, 2.41, 6.84], "O64": [12.05, 8.43, -0.02], "O65": [2.43, 5.17, 1.93], "O66": [9.97, 7.36, 7.38], "O67": [11.64, 3.03, 9.91], "O68": [3.3, 3.22, 9.47], "O69": [9.7, 1.56, 8.29], "O70": [3.51, 6.43, 4.32], "O71": [8.2, 3.64, 6.13], "O72": [6.38, 2.58, 3.97], "O73": [10.9, 7.7, 3.02], "O74": [7.8, 10.93, 9.62], "O75": [3.91, 0.74, 2.31], "O76": [11.94, 5.48, 7.62], "O77": [9.17, 7.18, 0.04], "O78": [2.93, 9.75, 0.13], "O79": [1.45, 4.36, 5.23], "O80": [5.48, 4.82, 2.44], "O81": [4.25, 0.88, 5.23], "O82": [11.83, 2.78, 6.47], "O83": [4.68, 8.94, 3.89], "O84": [0.63, 7.84, 8.44], "O85": [10.08, 10.42, 3.91], "O86": [5.85, 6.05, 6.28], "O87": [10.1, 9.11, 9.56], "O88": [4.31, 0.71, 10.6], "O89": [1.86, 8.15, 2.77], "O90": [4.45, 7.54, 1.73], "O91": [7.6, 8.51, 8.27], "O92": [3.75, 3.02, 3.64], "O93": [6.97, 8.97, -0.08], "O94": [0.71, -0.14, 6.87], "O95": [4.27, 9.36, 7.08], "O96": [5.56, 2.94, 6.74], "O97": [7.63, 7.64, 2.16], "O98": [1.78, 1.26, 0.33], "O99": [10.35, 1.06, 1.81], "O100": [12.06, 0.73, 3.94], "O101": [12.3, 7.82, 5.73], "O102": [7.41, 0.93, 6.06], "O103": [10.54, 5.09, 5.1], "O104": [9.74, 2.4, 4.11], "B105": [11.14, 1.96, 3.05]}}, "gap_in_hse06_ev": 5.37, "gap_in_r2scan_ev": 4.31, "levels": [{"charges": "+1/0", "above_valence_edge_in_hse06_ev": 0.44, "below_conduction_edge_in_hse06_ev": 4.94, "above_valence_edge_in_r2scan_ev": -0.15, "notes_on_hse06": ["Here the spin changes on the atoms beside the B, and hardly on the B itself."]}, {"charges": "0/−1", "above_valence_edge_in_hse06_ev": 5.03, "below_conduction_edge_in_hse06_ev": 0.34, "above_valence_edge_in_r2scan_ev": 4.24, "notes_on_hse06": ["Here a carrier lies mainly on the film's atoms beyond the defect's first neighbours at charge −1, in a trap that the film has anyway or that the defect made."]}], "vertical_levels": [{"from_charge": "+1", "to_charge": "0", "above_valence_edge_in_hse06_ev": 2.94, "below_conduction_edge_in_hse06_ev": 2.44}], "gained_by_the_glass_itself_in_hse06_ev": 0.02, "gained_by_the_glass_itself_in_r2scan_ev": 0.02, "states_in_hse06": [{"charge": "+1", "unpaired_electrons": 1, "carriers": "on or beside the defect", "lowest_of_the_charges_tried_at_fermi_levels": "below 0.44 eV", "formation_energy_in_r2scan_ev": 1.2, "correction_included_in_hse06_ev": 0.04, "bonds_of_the_added_B": "O at 1.43, O at 1.46, O at 1.48, O at 1.54 Å", "atoms_with_most_spin": [{"atom": "O49", "spin": 0.57, "from_the_added_atom_angstrom": 1.5, "bonds": "B at 1.46, La at 2.64, La at 2.69 Å"}, {"atom": "O100", "spin": 0.41, "from_the_added_atom_angstrom": 1.5, "bonds": "B at 1.48, La at 2.40, La at 2.69, La at 2.90 Å"}], "other_minima": [{"uncorrected_energy_over_this_in_hse06_ev": 0.07, "unpaired_electrons": 1}], "unpaired_electrons_tried_in_either_method": [1], "starts": {"HSE06": 4, "r²SCAN": 11}, "largest_force_ev_per_angstrom": 0.023, "relaxed_positions_of_atoms_that_moved_over_0.15_angstrom": {"O49": [0.06, 2.46, 2.78], "O94": [0.81, -0.04, 6.69], "O99": [10.29, 1.14, 2.01], "O100": [11.91, 0.91, 3.76], "O104": [9.87, 2.31, 4.08], "B105": [10.94, 1.81, 3.09]}}, {"charge": "0", "unpaired_electrons": 0, "lowest_of_the_charges_tried_at_fermi_levels": "above 0.44 eV and below 5.03 eV", "formation_energy_in_r2scan_ev": 1.05, "bonds_of_the_added_B": "O at 1.37, O at 1.38, O at 1.40 Å", "unpaired_electrons_tried_in_either_method": [0], "starts": {"HSE06": 1, "r²SCAN": 10}, "largest_force_ev_per_angstrom": 0.043, "relaxed_positions_of_atoms_that_moved_over_0.15_angstrom": {"Al12": [4.49, 10.83, 8.88], "La21": [5.26, 9.75, 1.54], "O43": [5.32, 9.4, 9.31], "O49": [0.32, 2.42, 2.61], "O71": [8.07, 3.79, 6.21], "O83": [4.77, 8.87, 3.76], "O94": [0.8, -0.04, 6.67], "O95": [4.19, 9.02, 6.69], "O99": [10.66, 1.04, 1.84], "O100": [12.25, 0.59, 3.53], "O102": [7.36, 0.95, 6.2], "O104": [9.41, 2.27, 4.42], "B105": [11.69, 1.51, 2.65]}}, {"charge": "−1", "unpaired_electrons": 1, "carriers": "some trapped elsewhere in the film", "lowest_of_the_charges_tried_at_fermi_levels": "above 5.03 eV", "formation_energy_in_r2scan_ev": 5.29, "correction_included_in_hse06_ev": 0.17, "bonds_of_the_added_B": "O at 1.37, O at 1.38, O at 1.40 Å", "atoms_with_most_spin": [{"atom": "La40", "spin": 0.23, "from_the_added_atom_angstrom": 7.6, "bonds": "O at 2.27, O at 2.38, O at 2.48, O at 2.76, O at 2.79, O at 2.84, O at 2.97 Å"}, {"atom": "La26", "spin": 0.19, "from_the_added_atom_angstrom": 5.6, "bonds": "O at 2.28, O at 2.32, O at 2.40, O at 2.43, O at 2.62, O at 2.82 Å"}, {"atom": "La24", "spin": 0.11, "from_the_added_atom_angstrom": 7.4, "bonds": "O at 2.24, O at 2.33, O at 2.42, O at 2.54, O at 2.61, O at 2.84 Å"}], "unpaired_electrons_tried_in_either_method": [1], "starts": {"HSE06": 2, "r²SCAN": 11}, "largest_force_ev_per_angstrom": 0.046, "relaxed_positions_of_atoms_that_moved_over_0.15_angstrom": {"La40": [6.4, 6.78, 4.12], "O46": [7.42, 8.6, 5.02], "O49": [0.32, 2.42, 2.63], "O57": [8.1, 4.59, 3.54], "O71": [8.05, 3.82, 6.18], "O94": [0.78, -0.1, 6.72], "O99": [10.65, 1.05, 1.9], "O100": [12.22, 0.61, 3.61], "O102": [7.29, 0.97, 6.14], "O103": [10.58, 4.95, 5.02], "O104": [9.41, 2.23, 4.47], "B105": [11.67, 1.52, 2.7]}}]}